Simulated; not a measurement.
{"formula": "GaAlTeO6", "space_group": "P4_2nm", "property": "refractive index and optical absorption", "method": {"name": "r²SCAN by independent particles, moved to HSE06's gap, without excitons, local fields, phonons or spin–orbit coupling", "program": "dft", "known_error": "In our tests on 54 crystals with direct gaps over 1.2 eV, it missed the refractive index measured below the gap by 3% on average, while Abbe numbers were about a quarter too high, and absorption near the edge was often only half the measured."}, "notes": ["If p, d or f levels of Te form a band edge, spin–orbit coupling mixes them, which can brighten a weak or forbidden transition, though not one that parity forbids, and can shrink the spread between polarisations.", "The onsets share the error of HSE06's gap. In our tests on 31 oxides and halides of Zn, Cd, Ga, In, Ge, Sn or Sb, HSE06's gap was nearly always narrower than the measured one, by 0.55 eV on average.", "The remaining notes are on the crystal's structure and ground state.", "The gap in r²SCAN is typically 20 to 30% too narrow, by our tests."], "structure": {"cell": {"a": 4.506, "c": 8.854}, "sites": [["Ga", "2a", 0, 0, 0], ["Al", "2a", 0, 0, 0.3303], ["Te", "2a", 0, 0, 0.6654], ["O", "4c", 0.1907, 0.1907, 0.4973], ["O", "4c", 0.1965, 0.1965, 0.1697], ["O", "4c", 0.1988, 0.1988, 0.8283]], "relaxed_in": "r²SCAN", "starting_structure": "a calculated one from the Alexandria database"}, "values": {"refractive_index_at_long_wavelengths": 1.89, "electronic_permittivity": 3.56, "refractive_index_at_589_nm": 1.92, "refractive_index_at_589_nm_by_polarisation": {"across c": 1.89, "along c": 1.97}, "birefringence_at_long_wavelengths": 0.081, "birefringence_at_589_nm": 0.08, "abbe_number": 46, "onset_of_direct_absorption_at_1_per_μm_eV": 4.54, "onset_above_band_gap_eV": 0.85, "onset_of_direct_absorption_at_10_per_μm_eV": 5.59, "direct_absorption_at_589_nm_per_μm": 0, "efficiency_of_an_ideal_solar_cell_0.5_μm_thick_by_direct_absorption_percent": 0.0}, "ground_state": {"method": "r²SCAN", "program": "dft", "energy_above_hull_meV_per_atom": 3, "magnetic_order": "none"}, "notes_on_the_results": {"notes": ["Every transition is moved up by 1.17 eV, which makes the least direct gap 3.69 eV, as in HSE06. That is also its band gap.", "The transition across r²SCAN's least direct gap, at Γ, is forbidden or nearly so: its Kane energy 2|p|²/m is under 0.01 eV. The first transition at that point whose mean Kane energy is 1 eV or more lies 0.84 eV higher.", "Direct absorption that is under 1 per μm, but can still matter in a thick piece, begins at the least direct gap of 3.69 eV.", "Some polarisation reaches 1 per μm at 4.53 eV, and at 5.26 eV all of them do, a spread of 0.73 eV. By axis, it is first reached at 4.53 eV across c and 5.26 eV along c.", "Up to 11 eV, the mean ε₂, smoothed, has a peak of 1.8 at 6.3 eV."]}, "run_times": {"this_property": ["HSE06 single point with band energies (18 atoms, 75 k-points, bands at 1 k-point): 23 s on 16 vCPUs (AMD EPYC).", "r²SCAN single point with independent-particle optics, 2 runs (18 atoms, 100 k-points): 18 s (1 k-point for the optics, 26 empty bands) and 3.7 min (45 empty bands) on 4 vCPUs (AMD EPYC).", "Together these used 22 vCPU-minutes."]}}